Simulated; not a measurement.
{"formula": "TiCoRhIr", "space_group": "Pmmm", "property": "Mössbauer parameters", "of": {"nucleus": "193Ir"}, "method": {"name": "r²SCAN", "program": "dft", "known_error": "These runs use the DFT code's usual PAW data, as the ground state did."}, "notes": ["The hyperfine field rests on the calculated magnetic order, leaves out its orbital and dipolar parts, which can be as large, and isn't given as a value. It has hardly been tested at this nucleus, and may be several times off.", "Spin–orbit coupling is left out, which can move the gradients at and beside Ir. In our tests it moved some heavy elements' by next to nothing, and Bi's in Bi₂Se₃ by over half.", "The gradients are those of the magnetic state, whose order, uneven filling of the orbitals or slight distortion can give a site a gradient or an asymmetry that the structure's symmetry forbids.", "The remaining notes are on the crystal's structure and ground state.", "r²SCAN puts the magnetic metals Cr, Fe and Co too low in energy beside many of their compounds, so one that has been made can seem unstable, most of all where that element is among its competing phases.", "r²SCAN can give a metal moments that are too large, or that the real one lacks, and can choose the wrong order."], "caution": "The crystal's structure or ground state is in some doubt; see the notes after the results.", "values": {"sites": {"Ir": {"isomer_shift_mm_per_s": 1.19, "quadrupole_splitting_mm_per_s": 1.67, "Vzz_1e21_V_per_m2": 9.92, "asymmetry": 0.76, "Vzz_axis": "along a", "contact_hyperfine_field_T": null}}}, "structure": {"cell": {"a": 3.597, "b": 3.808, "c": 3.927}, "sites": [["Ti", "1a", 0, 0, 0], ["Co", "1g", 0, 0.5, 0.5], ["Rh", "1f", 0.5, 0.5, 0], ["Ir", "1d", 0.5, 0, 0.5]], "relaxed_in": "r²SCAN", "starting_structure": "a calculated one from the Alexandria database"}, "ground_state": {"method": "r²SCAN", "program": "dft", "energy_above_hull_meV_per_atom": 48, "magnetic_order": "antiferromagnetic"}, "notes_on_the_results": {"notes": ["The parameters are for atoms at rest. Velocities are for the γ ray of 73 keV. The splitting has the sign of eQVzz, for the ground level's tabulated quadrupole moment Q of +751 mb (Stone, IAEA, INDC(NDS)-0833, 2021).", "At Ir the calculation gives a contact hyperfine field of size 21.4 T.", "By Löwdin's projections in the DFT code, Ir's d orbitals hold 8.02 electrons, and dxy + dx²−y² − (dxz + dyz)/2 − dz² is −0.04, with z along the axis of Vzz. These counts move charge from anions to cations, so they compare only between sites with like neighbours, and to about 0.03 electron. A positive imbalance makes Vzz more positive, but uneven p orbitals, which aren't counted, often outweigh it.", "The isomer shift is against Ir metal, from the density at the nucleus by a straight line that is fitted to the measured shifts of 7 sites. So few sites make the known error itself unsure, and five of them are complex ions, which we calculated in salts of our own choice.", "The remaining notes are on the crystal's structure and ground state.", "Against the structure on which the magnetic orders were first compared, the lowest one's relaxation strains the crystal by up to 2.9%."]}, "run_times": {"this_property": ["r²SCAN single point with electric field gradients (8 atoms, 3,762 k-points, spin-polarised): 1.7 min on 16 vCPUs (Intel Xeon).", "r²SCAN single point with electric field gradients on a coarser k-mesh as a check (8 atoms, 1,716 k-points, spin-polarised): 63 s on 16 vCPUs (Intel Xeon).", "r²SCAN single point (8 atoms, 1,872 k-points, spin-polarised): 46 s on 16 vCPUs (AMD EPYC).", "Together these used 56 vCPU-minutes."]}}